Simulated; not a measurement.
{"formula": "LaCuSiN", "space_group": "P4/nmm", "property": "relaxed structure and formation energy", "method": {"name": "r²SCAN", "program": "dft", "known_error": "On compounds other than oxides and halides in our tests, it missed measured formation enthalpies by 0.06 eV per atom and volumes by 1.6% on average. Its competing phases and elements may have used one too. Put on one zero, their energies agreed within 0.13 meV per atom in nine of ten, but about one magnetic run in fifty ended in another state."}, "notes": ["A learned potential took the relaxation's first steps, and DFT finished it. No distortion of lower symmetry was looked for, except any that an order of spins or orbitals brings, so the crystal may be unstable against one.", "The hull is built from a list of measured and predicted phases of these elements, in the same method. Most of those were relaxed by a learned potential and then loosely by DFT, which in a few left the potential's cell as it was.", "In our tests the cohesive energies of 22 transition metals missed by 0.4 eV per atom on average, and a compound carries its elements' errors in proportion.", "The states at the Fermi level are averaged over about 0.1 eV.", "The formation energy is relative to double hcp La, fcc Cu, diamond Si and N₂ molecules.", "Our list of phases has no other structure of this formula, so none was compared."], "structure": {"origin_choice": 2, "cell": {"a": 3.878, "c": 8.399}, "sites": [["La", "2c", 0.25, 0.25, 0.3397], ["Cu", "2a", 0.75, 0.25, 0], ["Si", "2c", 0.25, 0.25, 0.8423], ["N", "2c", 0.25, 0.25, 0.6325]], "relaxed_in": "r²SCAN", "before_relaxation": {"source": "a calculated one from the Alexandria database", "space_group": "P4/nmm", "origin_choice": 2, "cell": {"a": 3.882, "c": 8.449}, "sites": [["La", "2c", 0.25, 0.25, 0.3407], ["Cu", "2a", 0.75, 0.25, 0], ["Si", "2c", 0.25, 0.25, 0.8397], ["N", "2c", 0.25, 0.25, 0.6305]]}}, "values": {"formation_energy_eV_per_atom": -1.033, "energy_above_hull_meV_per_atom": 1, "cohesive_energy_eV_per_atom": 5.35, "band_gap_eV": 0.0, "states_at_fermi_level_per_eV_per_atom": 0.23, "unenhanced_sommerfeld_coefficient_mJ_per_K2_per_mol_of_atoms": 0.53, "density_g_per_cm3": 6.43, "volume_Å3_per_atom": 15.79, "magnetic_order": "none", "dimensions_of_bonding": 3, "is_polar": false, "nearest_neighbours_Å": {"Si–N": 1.76, "Cu–Si": 2.35, "La–N": 2.46}, "neighbours": {"La": "5 N (1 at 2.46 and 4 at 2.75 Å), 4 Si at 3.14 Å, 4 Cu at 3.45 Å and 8 La (4 at 3.84 and 4 at 3.88 Å)", "Cu": "4 Si at 2.35 Å, 4 Cu at 2.74 Å and 4 La at 3.45 Å", "Si": "1 N at 1.76 Å, 4 Cu at 2.35 Å and 4 La at 3.14 Å", "N": "1 Si at 1.76 Å and 5 La (1 at 2.46 and 4 at 2.75 Å) [NSiLa₅ octahedron, uneven bonds, angles 85 to 95°]"}, "shortest_distances_of_other_pairs_Å": {"Si–Si": 3.81}, "lowest_mixture_of_other_formulas": [{"formula": "La5Si3N9", "space_group": "Cmce", "share_of_atoms": 0.472, "formation_energy_eV_per_atom": -1.586, "structure_is_from": "the Materials Project"}, {"formula": "La3Cu4Si4", "space_group": "Immm", "share_of_atoms": 0.235, "formation_energy_eV_per_atom": -0.652, "structure_is_from": "Alexandria"}, {"formula": "LaCu2Si2", "space_group": "I4/mmm", "share_of_atoms": 0.203, "formation_energy_eV_per_atom": -0.615, "structure_is_from": "the Materials Project"}, {"formula": "LaCu13", "space_group": "Fm-3c", "share_of_atoms": 0.09, "formation_energy_eV_per_atom": -0.077, "structure_is_from": "the Materials Project"}], "energy_above_that_mixture_meV_per_atom": 1}, "notes_on_the_results": {"notes": ["Through its 5 N, La shares edges with 8 La, and corners with 4 La (La–N–La 170°). That count leaves out Cu and Si.", "No lower state came from starting with parallel spins."]}, "run_times": {"relaxation_and_ground_state": ["The learned potential PET-MAD, first guess at the structure, which DFT may not use (8 atoms): 13 s on 4 vCPUs (Intel Xeon).", "r²SCAN single point, 5 runs (8 atoms): from 9 s (72 k-points, spin-polarised) to 16 s (648 k-points) on 4 vCPUs, summing to 59 s.", "r²SCAN relaxation (8 atoms, 294 k-points, 5 steps): 21 s on 4 vCPUs (AMD EPYC).", "r²SCAN single point with band energies (8 atoms, 384 k-points, bands at 178 k-points): 18 s on 4 vCPUs (AMD EPYC).", "Together these used 7.4 vCPU-minutes."]}}